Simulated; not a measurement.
{"formula": "MnRh2Te2Se2", "space_group": "C2/m", "property": "plasma frequency and Fermi velocity", "method": {"name": "r²SCAN", "program": "The DFT code and BoltzTraP2 26.3.1", "known_error": "In our tests on 28 metals, its plasma frequencies missed the measured ones by 13% in the median and were mostly too high, most of all in the magnets Fe and FeSn, at 1.7 and 2.6 times the measured."}, "notes": ["BoltzTraP2 interpolated the bands from 1002 irreducible k-points. The sums over the Fermi surface are at 300 K, without spin–orbit coupling, averaged over magnetic domains. The plasma frequency is Drude's, unscreened. All electrons are taken to have one mean free path λ, which isn't calculated. Correlations that make electrons heavier are left out.", "These are the figures of the magnetic order that is given, and can change much with that order.", "The remaining notes are on the crystal's structure and ground state.", "r²SCAN can give a metal moments that are too large, or that the real one lacks, and can choose the wrong order."], "caution": "Some of these results are doubtful; see the notes after them.", "values": {"plasma_frequency_eV": 0.74, "rms_fermi_velocity_1e5_m_per_s": 2.63, "resistivity_times_mean_free_path_1e-16_ohm_m2": 259, "lowest_plasma_frequency_eV": 0.61, "highest_plasma_frequency_eV": 0.87, "resistivity_times_mean_free_path_along_best_axis_1e-16_ohm_m2": 188, "resistivity_times_mean_free_path_along_worst_axis_1e-16_ohm_m2": 345}, "structure": {"cell": {"a": 12.92, "b": 3.854, "c": 6.927, "beta": 118.65}, "sites": [["Mn", "2a", 0, 0, 0], ["Rh", "4i", 0.248, 0, 0.2476], ["Te", "4i", 0.1355, 0, 0.4819], ["Se", "4i", 0.3663, 0, 0.0315]], "relaxed_in": "r²SCAN", "starting_structure": "a calculated one from the Open Quantum Materials Database"}, "ground_state": {"method": "r²SCAN", "program": "dft", "energy_above_hull_meV_per_atom": 46, "magnetic_order": "antiferromagnetic"}, "notes_on_the_results": {"notes": ["The plasma frequency is 0.87 eV at 10° from c, 0.71 at 10° from the normal to the bc plane and 0.61 along b, with a root mean square of 0.74. On their own k-mesh, these sums have 0.065 states per eV and atom at the Fermi level.", "The resistivity times λ is 188 × 10⁻¹⁶ Ω m² at 13° from [10−1], 296 at 24° from [101] and 345 along b, with a harmonic mean of 259.", "In this method it has few carriers, whose number rests on a slight overlap of the bands, so these figures are only rough.", "The remaining notes are on the crystal's structure and ground state.", "The ground state's bands, in r²SCAN, touch or overlap only slightly, and that functional can close a real gap."]}, "run_times": {"this_property": ["r²SCAN single point with band energies, 6 runs (14 atoms, 336 k-points, spin-polarised): from 55 s (bands at 128 k-points) to 1.8 min (bands at 501 k-points) on 16 vCPUs (AMD EPYC), summing to 8.6 min.", "BoltzTraP2, band interpolation and Boltzmann transport, 3 runs (14 atoms, 10 bands): from 2 s (128 irreducible k-points) to 6 s (1,002 irreducible k-points) on 4 vCPUs (AMD EPYC), summing to 11 s.", "Together these used 2.3 vCPU-hours."]}}